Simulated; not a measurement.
{"series": "Films of Hf2Si (CuAl2 type) with diffuse faces", "what_changes": "the face and the current's direction", "about": "These values are gathered from the members' own records, and the series may have further members that aren't given here. A pair of members is compared in the methods that have both. The methods disagree on it if two put it in opposite orders, each by more than any stated margin, and it's otherwise too close to tell if one is within that margin. Signs are counted likewise. A percentage is null where the mean size is within the margin. Agreement between methods doesn't show that they're right.", "quantities": [{"quantity": "the resistivity at 10 nm and 295 K, in µΩ cm", "methods_and_checks": ["Plane-wave PAW DFT, on perfect crystals, each at its functional's own 0 K lattice. Each film or square line is a flawless single crystal at 295 K, with the bulk's bands, and with walls that are assumed to scatter every electron diffusely. Grain boundaries, liners, surface states and confinement are left out, so the narrowest widths only show that model's limit. It's solved in the relaxation-time approximation, in which each state takes the transport time of the nearest patch of the Fermi surface in the bulk's full Boltzmann solution for scattering by phonons. A mean is over 192 evenly spread orientations, as for long grains in series. This model passed its lab check on elemental metals' films. With diffuse faces the main method differed from 16 measured rises in resistivity of thin single-crystal films, of 6 elemental metals and nearly all from one laboratory, by 39% on average (12 too low), where our limit for passing is 50%, and gave about half of the one magnet's. It differed from 12 less certain values by a factor of 1.5 on average. An earlier study of this model missed a stricter limit on more films. Lines are unchecked. No compound has a firm check. The indices count a conventional cell whose a, b and c are 6.56, 6.56 and 5.17 Å."], "members": [{"member": "(001), with the current along [100]", "r²SCAN": 47.0, "PBEsol": 46.4, "RPBE": 53.4, "r²SCAN with spin–orbit coupling": 48.0}, {"member": "(001), with the current at right angles to [100]", "r²SCAN": 47.0, "PBEsol": 46.4, "RPBE": 53.4, "r²SCAN with spin–orbit coupling": 48.0}, {"member": "(100), with the current along [001]", "r²SCAN": 16.9, "PBEsol": 15.7, "RPBE": 17.5, "r²SCAN with spin–orbit coupling": 17.8}, {"member": "(100), with the current at right angles to [001]", "r²SCAN": 50.8, "PBEsol": 47.6, "RPBE": 57.0, "r²SCAN with spin–orbit coupling": 52.0}, {"member": "(110), with the current along [001]", "r²SCAN": 16.7, "PBEsol": 15.5, "RPBE": 17.4, "r²SCAN with spin–orbit coupling": 17.6}, {"member": "(110), with the current at right angles to [001]", "r²SCAN": 48.0, "PBEsol": 45.4, "RPBE": 53.4, "r²SCAN with spin–orbit coupling": 48.9}, {"member": "(101), with the current along [11-1]", "r²SCAN": 47.1, "PBEsol": 44.1, "RPBE": 51.9, "r²SCAN with spin–orbit coupling": 48.1}, {"member": "(101), with the current at right angles to [11-1]", "r²SCAN": 49.3, "PBEsol": 46.5, "RPBE": 54.6, "r²SCAN with spin–orbit coupling": 50.1}, {"member": "(111), with the current along [10-1]", "r²SCAN": 41.3, "PBEsol": 38.3, "RPBE": 45.1, "r²SCAN with spin–orbit coupling": 42.3}, {"member": "(111), with the current at right angles to [10-1]", "r²SCAN": 45.8, "PBEsol": 43.3, "RPBE": 50.6, "r²SCAN with spin–orbit coupling": 46.8}], "agreement": {"margin": 0.4, "all methods": {"on_each_member's_sign": {"agree": 10, "disagree": 0}, "on_each_pair's_order": {"agree": 37, "disagree": 2, "too_close_to_tell": 6}}, "PBEsol against r²SCAN": {"on_each_member's_sign": {"agree": 10, "disagree": 0}, "on_each_pair's_order": {"agree": 37, "disagree": 2, "too_close_to_tell": 6}, "mean_difference": -2.07, "mean_absolute_difference_as_percent_of_the_mean_size": 5.1, "mean_absolute_difference_in_changes_between_members_as_percent_of_their_mean_size": 9.5}, "RPBE against r²SCAN": {"on_each_member's_sign": {"agree": 10, "disagree": 0}, "on_each_pair's_order": {"agree": 39, "disagree": 0, "too_close_to_tell": 6}, "mean_difference": 4.44, "mean_absolute_difference_as_percent_of_the_mean_size": 10.8, "mean_absolute_difference_in_changes_between_members_as_percent_of_their_mean_size": 18.6}, "r²SCAN with spin–orbit coupling against r²SCAN": {"on_each_member's_sign": {"agree": 10, "disagree": 0}, "on_each_pair's_order": {"agree": 41, "disagree": 0, "too_close_to_tell": 4}, "mean_difference": 0.97, "mean_absolute_difference_as_percent_of_the_mean_size": 2.4, "mean_absolute_difference_in_changes_between_members_as_percent_of_their_mean_size": 0.9}}}]}